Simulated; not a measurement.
{"formula": "Ca3SiN3H", "space_group": "C2/c", "property": "relaxed structure and formation energy", "method": {"name": "r²SCAN", "program": "dft", "known_error": "On compounds other than oxides and halides in our tests, it missed measured formation enthalpies by 0.06 eV per atom and volumes by 1.6% on average. Its competing phases and elements may have used any of our builds. Put on one zero, their energies agreed within 0.13 meV per atom in nine of ten, but about one magnetic run in fifty ended in another state."}, "notes": ["A learned potential took the relaxation's first steps, and DFT finished it. No distortion of lower symmetry was looked for, except any that an order of spins or orbitals brings, so the crystal may be unstable against one.", "The hull is built from a list of measured and predicted phases of these elements, in the same method. Most of those were relaxed by a learned potential and then loosely by DFT, which in a few left the potential's cell as it was.", "A label such as Ca1 counts that element's sites, in the structure's order.", "The formation energy is relative to fcc Ca, diamond Si, N₂ molecules and H₂ molecules.", "Our list of phases has no other structure of this formula, so none was compared.", "The gap in r²SCAN is typically 20 to 30% too narrow, by our tests."], "structure": {"cell": {"a": 5.224, "b": 10.411, "c": 16.331, "beta": 91.37}, "sites": [["Ca", "8f", 0.2352, 0.0103, 0.313], ["Ca", "8f", 0.2349, 0.3142, 0.8694], ["Ca", "8f", 0.2403, 0.3934, 0.4749], ["Si", "8f", 0.2365, 0.3032, 0.3105], ["N", "4e", 0, 0.2297, 0.25], ["N", "4e", 0, 0.7926, 0.25], ["N", "8f", 0.1977, 0.4658, 0.3352], ["N", "8f", 0.2366, 0.2943, 0.6027], ["H", "8f", 0.2354, 0.1041, 0.9702]], "relaxed_in": "r²SCAN", "before_relaxation": {"source": "a calculated one from the Open Quantum Materials Database", "space_group": "C2/c", "cell": {"a": 5.215, "b": 10.393, "c": 16.319, "beta": 91.43}, "sites": [["Ca", "8f", 0.2346, 0.0107, 0.313], ["Ca", "8f", 0.2351, 0.3136, 0.8707], ["Ca", "8f", 0.2408, 0.3944, 0.4751], ["Si", "8f", 0.2356, 0.3033, 0.3109], ["N", "4e", 0, 0.2273, 0.25], ["N", "4e", 0, 0.7934, 0.25], ["N", "8f", 0.196, 0.467, 0.3355], ["N", "8f", 0.237, 0.2944, 0.6018], ["H", "8f", 0.2356, 0.1051, 0.9704]]}}, "values": {"formation_energy_eV_per_atom": -1.252, "energy_above_hull_meV_per_atom": 0, "cohesive_energy_eV_per_atom": 4.7, "band_gap_eV": 2.84, "gap_is_direct": false, "least_direct_gap_eV": 2.96, "density_g_per_cm3": 2.86, "volume_Å3_per_atom": 13.87, "magnetic_order": "none", "dimensions_of_bonding": 3, "is_polar": false, "nearest_neighbours_Å": {"Si–N": 1.72, "Ca–N": 2.33, "Ca–H": 2.37}, "neighbours": {"Ca1": "6 N at 2.46 to 2.88 Å and 1 H at 2.83 Å [2 more N at 3.40 to 3.42 Å]", "Ca2": "5 N at 2.36 to 2.80 Å and 2 H at 2.74 and 2.76 Å", "Ca3": "3 N (2 at 2.33 and 1 at 2.41 Å) and 3 H (1 at 2.37, 1 at 2.59 and 1 at 2.64 Å) [CaN₃H₃ octahedron, uneven bonds, angles 76 to 97°]", "Si": "4 N (1 at 1.72, 1 at 1.74 and 2 at 1.75 Å) [SiN₄ tetrahedron, angles 102 to 118°]", "N1": "2 Si at 1.74 Å (128° apart) and 4 Ca (2 at 2.46 and 2 at 2.78 Å)", "N2": "2 Si at 1.72 Å (173° apart) and 4 Ca (2 at 2.54 and 2 at 2.76 Å)", "N3": "1 Si at 1.75 Å and 5 Ca (4 at 2.36 to 2.50 and 1 at 2.88 Å)", "N4": "1 Si at 1.75 Å and 5 Ca at 2.33 to 2.80 Å", "H": "6 Ca at 2.37 to 2.83 Å"}, "shortest_distances_of_other_pairs_Å": {"Ca–Si": 2.84, "Ca–Ca": 3.1, "Si–Si": 3.13}, "lowest_mixture_of_other_formulas": [{"formula": "Ca5Si2N6", "space_group": "C2/c", "share_of_atoms": 0.812, "formation_energy_eV_per_atom": -1.348, "structure_is_from": "the Materials Project"}, {"formula": "CaH2", "space_group": "Pnma", "share_of_atoms": 0.188, "formation_energy_eV_per_atom": -0.673, "structure_is_from": "the Materials Project"}], "energy_above_that_mixture_meV_per_atom": -31}, "notes_on_the_results": {"notes": ["Through its 6 N and 1 H, Ca1 shares faces with 2 Ca, edges with 7 Ca and 3 Si, and corners with 6 Ca and 2 Si. Through its 5 N and 2 H, Ca2 shares a face with 1 Ca, edges with 9 Ca and 3 Si, and corners with 7 Ca and 1 Si. Through its 3 N and 3 H, Ca3 shares edges with 11 Ca and 1 Si, and corners with 5 Ca (Ca–N/H–Ca 165 to 176°) and 1 Si. Through its 4 N, Si shares edges with 7 Ca, and corners with 4 Ca and 2 Si (Si–N–Si 128 to 173°).", "The relaxed crystal is itself among the listed phases, one from OQMD.", "No moments survive from a start with parallel spins.", "The band gap is indirect, from a point near k = (0.12, 1, −0.11) to a point near k = (0.55, 0, 0.13). The least direct gap lies at a point near k = (0.55, 0, −0.09). Here k is in the reciprocal axes of the conventional cell."]}, "run_times": {"relaxation_and_ground_state": ["The learned potential PET-MAD, first guess at the structure, which DFT may not use (32 atoms): 17 s on 4 vCPUs (AMD EPYC).", "r²SCAN single point, 2 runs (32 atoms): 11 s (24 k-points, spin-polarised) and 20 s (96 k-points) on 16 vCPUs (Intel Xeon).", "r²SCAN relaxation (32 atoms, 24 k-points, 5 steps): 14 s on 16 vCPUs (Intel Xeon).", "r²SCAN single point with band energies, 3 runs (32 atoms, 24 k-points): from 8 s (bands at 21 k-points) to 14 s (bands at 25 k-points) on 16 vCPUs, summing to 33 s.", "Together these used 22 vCPU-minutes."]}}